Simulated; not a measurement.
{"formula": "NiGe", "space_group": "Pnma", "property": "surface energy and work function", "of": {"face": "(1 0 1)", "termination": "Ge, with Ge at 0.68 Å and 2 Ni at 0.80 Å beneath it as cut"}, "method": {"name": "r²SCAN on a slab", "program": "dft", "known_error": "In our r²SCAN tests, work functions were 0.2 eV too low on average and up to 0.7 (37 faces of 16 crystals), and five elements' mean surface energies within 21% of measurement; compounds' are untested."}, "notes": ["The slab has no spin, so any moment that Ni would take up at the face is left out.", "The surface stress is rough: in our test on one face of a metal, it went from 0.8 to 1.9 N/m with the mesh and the thickness.", "The cut breaks 22.1 Ni–Ge (2.39 to 2.49 Å), 14.7 Ge–Ge (2.84 Å) and 7.4 Ni–Ni (2.73 Å) bonds per nm², for the two new faces together.", "The slab is bare and stoichiometric. A learned potential (PET-OMat) chose its cut and starting positions, from which r²SCAN relaxed it. A reconstruction may have been missed, and no other thickness was tried."], "values": {"surface_energy_J_per_m2": 1.5, "work_function_eV": 4.94, "tensile_surface_stress_averaged_over_directions_N_per_m": 2.8, "outer_atoms_move_out_from_slab_middle_A": {"Ge": -0.06}}, "structure": {"cell": {"a": 5.295, "b": 3.464, "c": 5.794}, "sites": [["Ni", "4c", 0.0053, 0.25, 0.1925], ["Ge", "4c", 0.1904, 0.25, 0.5869]], "relaxed_in": "r²SCAN", "starting_structure": "a measured one from the Crystallography Open Database", "slab": {"atoms": 24, "thickness_A": 11.7, "surface_cell": {"a": 3.46, "b": 7.85, "gamma": 90.0}}}, "ground_state": {"method": "r²SCAN", "program": "dft", "energy_above_hull_meV_per_atom": 0, "magnetic_order": "none"}, "run_times": {"this_property": ["The learned potential PET-OMat, screening and relaxations of candidate slabs, 3 runs (at most 112 atoms): from 31 s (1 face) to 3.7 min (14 faces) on 16 vCPUs (AMD EPYC), summing to 5.1 min.", "r²SCAN relaxation in a fixed cell, 3 runs (cell with vacuum, 4 steps): from 2.7 min (24 atoms, 55 k-points) to 13 min (48 atoms, 42 k-points) on 16 vCPUs, summing to 20 min.", "r²SCAN single point, 6 runs: from 26 s (8 atoms, 1,936 k-points) to 8.8 min (48 atoms, 88 k-points, cell with vacuum) on 16 vCPUs, summing to 13 min.", "Together these used 10 vCPU-hours.", "These runs were for 3 cuts of its faces together."]}}